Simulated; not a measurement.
{"formula": "FrBa2Cr2F11", "space_group": "I4/mmm", "property": "effective masses", "method": {"name": "r²SCAN+U without spin–orbit coupling or phonons, as the bare bands' conductivity masses, averaged over each edge's carriers at 300 K", "program": "The DFT code and BoltzTraP2 26.3.1"}, "notes": ["A carrier's mass is the harmonic mean over directions.", "The distance to the next band is the least at one k-point, among the states within 0.1 eV of the edge.", "The moments are held in their order, which a real crystal may have lost at 300 K. Another order, even of nearly the same energy, can halve or double a heavy mass.", "Values are capped at 50 mₑ. A heavier mass is only rough, and the interpolation's noise can make it far too light.", "These masses can depend strongly on the U, and with the same U two codes differed by a quarter in one of our tests. Real carriers in such a crystal may hop as small polarons, which are left out.", "Coordinates of k are in the reciprocal axes of the conventional cell.", "The remaining notes are on the crystal's structure and ground state.", "Nearly all the compounds of Fr from which the hull is built are copies of like elements' compounds, so a missing competing phase is likelier than usual.", "In our tests on five chlorides and bromides, the gap in r²SCAN with a U was up to 1.5 eV too narrow. We have tested no fluoride, whose gap may be several eV too narrow.", "r²SCAN+U can choose the wrong magnetic order, or give one to a crystal that really has none."], "caution": "Some of these results are doubtful; see the notes after them.", "structure": {"cell": {"a": 6.064, "c": 15.19}, "sites": [["Fr", "2a", 0, 0, 0], ["Ba", "4d", 0, 0.5, 0.25], ["Cr", "4e", 0, 0, 0.3728], ["F", "2b", 0, 0, 0.5], ["F", "4e", 0, 0, 0.2478], ["F", "16m", 0.2221, 0.2221, 0.3643]], "relaxed_in": "r²SCAN+U (U = 1 eV on Cr)", "starting_structure": "a guess, made by putting other elements into another crystal's structure, with its cell estimated from like compounds, by learned potentials and a fit to DFT's volumes"}, "values": {"electron_mass_mₑ": 5.3, "electron_masses_by_direction_mₑ": {"in the ab plane": 9.0, "along c": 2.9}, "electron_density_of_states_mass_mₑ": 4.4, "effective_density_of_conduction_states_at_300_K_per_cm3": 2.3e+20, "conduction_bottom_at": "zone-boundary point k = (0, 0, 1)", "distance_to_the_next_conduction_band_of_its_spin_eV": 0.22, "hole_mass_mₑ": "over 50", "hole_masses_by_direction_mₑ": {"in the ab plane": "over 50", "along c": "over 50"}, "hole_density_of_states_mass_mₑ": 33, "effective_density_of_valence_states_at_300_K_per_cm3": 4.7e+21, "valence_top_at": "zone-boundary point k = (0.5, 0.5, 0)", "distance_to_the_next_valence_band_of_its_spin_eV": 0.0}, "ground_state": {"method": "r²SCAN+U", "program": "dft", "energy_above_hull_meV_per_atom": 0, "magnetic_order": "antiferromagnetic"}, "notes_on_the_results": {"notes": ["Holes, whose edge lies at the zone-boundary point k = (0.5, 0.5, 0): 80 mₑ in the ab plane and 470 along c, with a harmonic mean of 110. Their density-of-states mass, with all bands and valleys, is 32.5 mₑ. At the edge's own wavevector, the next band of its spin lies 0.05 eV lower. Among the states within 0.1 eV of the edge, that vertical distance falls to zero."], "on_the_method": {"known_error": "We have no test on magnets or on bands as narrow as its electrons' and holes', whose masses depend strongly on the functional and the U, and whose real carriers often hop as small polarons."}}, "run_times": {"this_property": ["r²SCAN+U single point with band energies, 4 runs (16 atoms, 147 k-points, spin-polarised): from 39 s (bands at 27 k-points) to 3.0 min (bands at 320 k-points) on 16 vCPUs (Intel Xeon), summing to 7.5 min.", "r²SCAN+U single point with band energies (16 atoms, 147 k-points, bands at 3 k-points, spin-polarised): 2.4 min on 4 vCPUs (Intel Xeon).", "BoltzTraP2, band interpolation and Boltzmann transport (16 atoms, 10 bands, 69 irreducible k-points): 11 s on 4 vCPUs (Intel Xeon).", "Together these used 2.2 vCPU-hours."]}}